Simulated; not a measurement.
{"formula": "Cu2ZnGeTe4", "space_group": "I-4", "property": "point defect", "of": {"defect": "interstitial H"}, "method": {"name": "HSE06 supercell at one k-point, with the atoms held where r²SCAN+rVV10 left them after a search in PBEsol, and corrected for its size", "program": "VASP 6.6.1, with our DFT code for the band gap and the permittivities, our DFT code for the step to the valence-band top, and pydefect 0.10.1 for the correction", "known_error": "Hydrogen's levels were 0.09 eV from measured ones on average in eight semiconductors; those tests had no host whose gap r²SCAN closes. Any check of this hybrid's levels against measurement, here or in the notes, used r²SCAN's step from the supercell's highest filled level to the valence-band top. None was repeated with the hybrid's own step, which is used here. That step is calculated in our DFT code, and is taken to be the same in VASP."}, "notes": ["Charges from +1 to −1 were calculated, in a supercell of 48 atoms whose images lie 11.2 Å apart. There, at one mean-value k-point, away from Γ, VASP relaxed eleven defect structures with PBEsol, and then, with r²SCAN+rVV10, the best at each charge that the defect held. A relaxation stops, often at its first step in the second functional, once it is predicted to gain under 4 meV more in the first or 8 meV in the second, and that gain is counted. One that runs out of steps may have up to 50 meV left. The size correction (after Kumagai and Oba) uses a static permittivity of 14.5 to 14.8 by axis, from our DFT code's perturbation theory with r²SCAN. That functional gives this crystal a direct gap of only 0.22 eV, so the permittivity is a rough one, from a coarse k-mesh that avoids the points of high symmetry.", "Only its likeliest places were calculated, so a lower one may have been missed. Only the nearest neighbours are listed, so longer bonds may be left out.", "The remaining notes are on the crystal's structure and ground state.", "r²SCAN+rVV10 puts Cu's and Ag's filled d levels too high, so such a compound's gap is typically 0.6 to 1.1 eV too narrow, and can close."], "values": {"host_band_gap_eV": 0.55, "stable_charges": [1, -1], "transition_levels": [{"charges": "+1/-1", "above_valence_band_eV": 0.33, "below_conduction_band_eV": 0.22}]}, "structure": {"cell": {"a": 5.991, "c": 11.923}, "sites": [["Cu", "2a", 0, 0, 0], ["Cu", "2c", 0, 0.5, 0.25], ["Zn", "2b", 0, 0, 0.5], ["Ge", "2d", 0, 0.5, 0.75], ["Te", "8g", 0.239, 0.2491, 0.1236]], "relaxed_in": "r²SCAN+rVV10", "starting_structure": "a calculated one from the Materials Project"}, "ground_state": {"method": "r²SCAN+rVV10", "program": "our DFT code", "energy_above_hull_meV_per_atom": 11, "magnetic_order": "none"}, "notes_on_the_results": {"notes": ["VASP then ran HSE06 on two of the defect's structures and on the perfect cell, with the atoms held. Those are the states that were stable in r²SCAN or might become so, and the hybrid hasn't tested any other charge. The valence-band top is the perfect cell's highest level, moved by HSE06's own step from its k-point to the true top, and the gap of 0.5 eV is HSE06's by our DFT code. Spin–orbit coupling is left out, and may narrow that gap by up to a few tenths of an eV. The step from the perfect cell's highest filled level to the valence-band top is 0.21 eV, by two HSE06 runs in our DFT code on r²SCAN+rVV10's structures: the perfect supercell at its one k-point, and the crystal's own cell on a k-mesh. Having only one k-point shifts that level, usually downwards through the exact exchange, and counting the step from it cancels that error.", "As the Fermi level rises through the gap, the defect's charge goes from +1 to −1. (+1/−1) lies 0.33 eV above the valence-band top and 0.22 eV below the conduction-band bottom. It takes more than one electron at once (negative U), and there the charge 0 lies 0.21 eV higher by a hydrogen-like estimate.", "Counting from the valence-band top, the study from r²SCAN+rVV10's energies, in the same gap, has (+1/−1) at 0.32 eV.", "At a charge of +1, it has 1 Cu at 1.59 Å and 1 Te at 1.83 Å. At a charge of −1, it has 1 Ge at 1.58 Å, and one Ge atom has moved 0.8 Å towards it."]}, "run_times": {"this_property": ["Our DFT code, r²SCAN single point, 2 runs (8 atoms): 10 s (4×4×4 k-mesh) and 24 s (432 k-points) on 4 vCPUs (AMD EPYC).", "Our DFT code, r²SCAN single point with band energies (8 atoms, 200 k-points, bands at 162 k-points): 18 s on 16 vCPUs (AMD EPYC).", "Our DFT code, r²SCAN single point with band energies, 3 runs (8 atoms): from 11 s (5×5×5 k-mesh, bands at 4 k-points) to 15 s (200 k-points, bands at 3 k-points) on 4 vCPUs (AMD EPYC), summing to 41 s.", "Our DFT code, HSE06 single point with band energies, 2 runs (8 atoms, 75 k-points, bands at 3 k-points): 68 to 72 s each on 16 vCPUs (AMD EPYC).", "Our DFT code, HSE06 single point (8 atoms, 75 k-points): 43 s on 16 vCPUs (AMD EPYC).", "Our DFT code, r²SCAN DFPT permittivity and Born charges with their ground state (8 atoms, 4×4×4 k-mesh): 3.2 min on 16 vCPUs (AMD EPYC).", "Our DFT code, r²SCAN DFPT Γ-point phonons with their ground state (8 atoms, 4×4×4 k-mesh): 11 min on 16 vCPUs (AMD EPYC).", "pydefect, finite-size charge corrections, 13 runs: 2 to 3 s each on 4 vCPUs (AMD EPYC), summing to 27 s.", "Our DFT code, HSE06 single point of the perfect supercell for the step to the valence-band top (48 atoms, 1 k-point): 14 s on 16 vCPUs (Intel Xeon).", "Our DFT code, HSE06 single point with band edges for the step to the valence-band top (8 atoms, 125 k-points): 24 s on 16 vCPUs (Intel Xeon).", "Its runs, timed or not, include those on the perfect crystal, and the semilocal search for the defect's structures."]}}